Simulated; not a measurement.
{"formula": "La(CN2)F", "space_group": "Cmcm", "property": "point defect", "of": {"defect": "N vacancy"}, "method": {"name": "DD-RSH-CAM supercell at one k-point, with the atoms held where r²SCAN left them after a search in PBEsol, and corrected for its size", "program": "VASP 6.6.1, with our DFT code for the band gap and the permittivities, and pydefect 0.10.1 for the correction", "known_error": "Seven anion vacancies' levels were 0.2 eV from measured ones on average."}, "notes": ["Charges from +3 to −3 were calculated, in a supercell of 80 atoms whose images lie 11.0 Å apart. There, at one mean-value k-point, away from Γ, VASP relaxed 13 defect structures with PBEsol, and then, with r²SCAN, the best at each charge that the defect held. A relaxation stops, often at its first step in the second functional, once it is predicted to gain under 4 meV more in the first or 8 meV in the second, and that gain is counted. One that runs out of steps may have up to 50 meV left. The size correction (after Kumagai and Oba) uses a static permittivity of 11.8 to 19.0 by axis.", "In our tests on seven alkali halides, DD-RSH-CAM's gap was within 0.45 eV of the measured one in five, and 0.8 and 1.3 eV too wide in the two fluorides. So this gap may be too wide, and levels may lie nearer one edge or both than is given.", "The remaining notes are on the crystal's structure and ground state.", "The gap in r²SCAN is typically 20 to 30% too narrow, by our tests."], "caution": "Some of these results are doubtful; see the notes after them.", "values": {"host_band_gap_eV": 5.02, "stable_charges": null, "transition_levels": [{"charges": "+1/0", "above_valence_band_eV": 4.22, "below_conduction_band_eV": 0.8}, {"charges": "0/-2", "above_valence_band_eV": null, "below_conduction_band_eV": null}, {"charges": "-2/-3", "above_valence_band_eV": 4.74, "below_conduction_band_eV": 0.29}]}, "structure": {"cell": {"a": 3.877, "b": 8.736, "c": 7.84}, "sites": [["La", "4c", 0, 0.2774, 0.25], ["C", "4a", 0, 0, 0], ["N", "8f", 0, 0.1316, 0.5525], ["F", "4c", 0, 0.5822, 0.25]], "relaxed_in": "r²SCAN", "starting_structure": "a calculated one from the Materials Project"}, "ground_state": {"method": "r²SCAN", "program": "our DFT code", "energy_above_hull_meV_per_atom": 0, "magnetic_order": "none"}, "notes_on_the_results": {"notes": ["VASP then ran DD-RSH-CAM on five of the defect's structures and on the perfect cell, with the atoms held. Those are the states that were stable in r²SCAN or might become so, and the hybrid hasn't tested any other charge. The valence-band top is the perfect cell's highest level, moved by r²SCAN's step from its k-point to the true top, and the gap of 5.0 eV is DD-RSH-CAM's by our DFT code. DD-RSH-CAM's share of exact exchange falls from 100% at short range to 25% at long range, which is the inverse of the crystal's electronic permittivity, and is half way between at 0.3 Å.", "At a charge of −1 it was run only without spin, between two states that have spin. So a lower state there may have been missed, and the level that skips it isn't settled.", "As the Fermi level rises through the gap, the defect's charge seems to go from +1 to 0, then −2, then −3. (+1/0) lies 4.22 eV above the valence-band top and 0.80 eV below the conduction-band bottom. (0/−2) isn't settled, and came out 4.33 eV above the valence-band top and 0.69 eV below the conduction-band bottom. It takes more than one electron at once, but there the charge −1 lies 0.05 eV higher, so near that a negative U isn't shown. (−2/−3) lies 4.74 eV above the valence-band top and 0.29 eV below the conduction-band bottom.", "Counting from the valence-band top, the study from r²SCAN's energies, in HSE06's gap of 4.0 eV, has (+1/0) at 3.31 eV; (0/−1) at 3.51 eV; (−1/−2) at 3.56 eV. That puts (+1/0) 0.64 eV, (0/−1) 0.44 eV and (−1/−2) 0.40 eV below HSE06's conduction-band bottom.", "At a charge of +1, its nearest C (at first 1.22 Å away) moves about 0.4 Å inwards. At a charge of 0, with one unpaired electron and 68% of the atoms' spin on one C, one N and one La, its nearest C (at first 1.22 Å away) moves about 0.45 Å inwards. At a charge of −2, with one unpaired electron and 72% of the atoms' spin on one C, one N and one La, its nearest C (at first 1.22 Å away) moves about 0.5 Å inwards. At a charge of −3, its nearest C (at first 1.22 Å away) moves about 0.4 Å inwards.", "At a charge of +1, DD-RSH-CAM leaves a force of 1.2 eV/Å, net of any in the perfect cell, on an atom, so that state might gain up to some tenths of an eV by relaxing.", "Much of the conduction-band bottom lies on La, whose 4f levels r²SCAN misplaces, so the defect's levels are less sure than usual. That near the conduction-band bottom, and at so high a charge, (−2/−3) may not lie in the gap at all, given the error of the correction for the cell's size. Not every starting structure settled in the search for a distortion that traps an electron at a charge of +1, so a lower state at a charge of 0 may have been missed.", "In r²SCAN another spin lay about as low at a charge of −1. The hybrid wasn't run with that spin, so such a charge may be more stable than it seems here."]}, "run_times": {"this_property": ["Our DFT code, r²SCAN DFPT permittivity and Born charges with their ground state (10 atoms, 80 k-points, further k-points of its own for the field's response): 9 s on 16 vCPUs (AMD EPYC).", "Our DFT code, RPA@r²SCAN dielectric matrix at one q-point with its ground state (10 atoms, 4 k-points, 1,192 empty bands, 150 eV screening cutoff): 5 s on 16 vCPUs (AMD EPYC).", "Our DFT code, DD-RSH-CAM single point (10 atoms, 75 k-points): 28 s on 16 vCPUs (AMD EPYC).", "Our DFT code, DD-RSH-CAM's screened stand-in single point with band energies (10 atoms, 75 k-points, bands at 1 k-point): 38 s on 16 vCPUs (AMD EPYC).", "Our DFT code, r²SCAN single point (10 atoms, 80 k-points): 5 s on 4 vCPUs (AMD EPYC).", "Our DFT code, HSE06 single point with band energies (10 atoms, 75 k-points, bands at 1 k-point): 33 s on 16 vCPUs (AMD EPYC).", "Our DFT code, r²SCAN single point with band energies (10 atoms, 144 k-points, bands at 4 k-points): 6 s on 4 vCPUs (AMD EPYC).", "Our DFT code, r²SCAN DFPT Γ-point phonons, permittivity and Born charges with their ground state (10 atoms, 80 k-points, further k-points of its own for the field's response): 18 s on 16 vCPUs (AMD EPYC).", "pydefect, finite-size charge corrections, 24 runs: 2 to 4 s each on 4 vCPUs (AMD EPYC), summing to 63 s.", "Its runs, timed or not, include those on the perfect crystal, and the semilocal search for the defect's structures."]}}